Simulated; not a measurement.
{"formula": "RbPaCl14", "space_group": "P1", "property": "magnetic ground state among collinear orders", "method": {"name": "r²SCAN+rVV10", "program": "dft", "known_error": "On insulators without a U in our tests, it told rightly whether a magnet has a net moment or is an antiferromagnet in 124 of 135, missed measured ordered moments by 0.4 μB on average, and gave an order to 9 of 22 that really have none. Its competing phases and elements may have used any of our builds. Put on one zero, their energies agreed within 0.13 meV per atom in nine of ten, but about one magnetic run in fifty ended in another state."}, "notes": ["The moments are spins alone, and a site's is that within a sphere whose radius is about 0.4 of its atom's shortest bond.", "A label such as Cl2 counts that element's sites, in the structure's order.", "The values with spin–orbit coupling rest on a further run, with no atom moved and the spins started along c. All the others leave it out.", "Few compounds of Pa have been made, so a missing competing phase is likelier than usual.", "DFT overbinds the Cl₃⁻ ion. In our test of the free ion, Cl⁻ and Cl₂ bind by 1.07 eV in CCSD(T), but by 1.50 in r²SCAN and 1.29 in HSE06. So a crystal that holds it can seem more stable than it is, by about that difference for each ion. In our tests on three salts of Br₃⁻ and I₃⁻, which are measured from the solid halogens, r²SCAN and HSE06 differed by under 0.1 eV, against 0.6 to 0.7 for those of F₃⁻."], "caution": "Some of these results are doubtful; see the notes after them.", "structure": {"cell": {"a": 6.5, "b": 8.812, "c": 9.694, "alpha": 99.56, "beta": 93.66, "gamma": 120.54}, "sites": [["Rb", "1a", 0, 0, 0], ["Pa", "1a", 0.9866, 0.4899, -0.0079], ["Cl", "1a", -0.0157, 0.7112, 0.1963], ["Cl", "1a", 0.0127, 0.5053, 0.5], ["Cl", "1a", 0.3204, 0.7603, 0.914], ["Cl", "1a", 0.3014, 0.4638, 0.137], ["Cl", "1a", 0.2247, 0.8317, 0.5759], ["Cl", "1a", 0.2355, 0.3509, 0.4635], ["Cl", "1a", 0.3269, 0.1732, 0.3633], ["Cl", "1a", 0.3269, 0.0828, 0.6998], ["Cl", "1a", 0.6679, 0.5154, 0.8422], ["Cl", "1a", 0.6555, 0.222, 0.0775], ["Cl", "1a", 0.6858, 0.7623, 0.6524], ["Cl", "1a", 0.6611, -0.014, 0.3002], ["Cl", "1a", 0.7155, 0.845, 0.4492], ["Cl", "1a", 0.9721, 0.264, 0.7856]], "relaxed_in": "r²SCAN+rVV10", "starting_structure": "a calculated one from the Alexandria database"}, "values": {"magnetic_order": "ferromagnetic", "kind_of_order_is_decided_in_this_method": false, "net_moment_μB_per_formula_unit": 2.0, "magnetisation_T": 0.05, "site_moments_μB": {"Cl2": 0.29, "Cl5": 0.12, "Cl6": 0.12, "Cl7": 0.08, "Cl8": 0.09, "Cl9": 0.06, "Cl11": 0.26, "Cl12": 0.2, "Cl13": 0.21}, "with_spin_orbit": {"sizes_of_spin_moments_μB": {"Cl": {"from": 0.0, "to": 0.29}}, "net_spin_moment_μB_per_formula_unit": 2.0}, "without_it_on_the_same_k_points": {"sizes_of_spin_moments_μB": {"Cl": {"from": 0.0, "to": 0.29}}, "net_spin_moment_μB_per_formula_unit": 2.0}}, "ground_state": {"method": "r²SCAN+rVV10", "program": "dft", "energy_above_hull_meV_per_atom": 127}, "notes_on_the_results": {"notes": ["A second start reached a lower form with another magnetic state, so the kind of order isn't decided.", "The crystal's relaxation moved far from the starting structure.", "The crystal's strongest bonds, judged by their lengths, formed chains before its relaxation, and now form a three-dimensional network.", "Started from a learned potential's guess instead, DFT relaxes the crystal into another form, with space group P1 and 29.98 Å³ per atom, which is 96 meV per atom lower, and which the energy above the hull doesn't count. That form has no moments.", "The magnetic order is undecided, since the lowest states are too close to rank with confidence. One of them has opposed spins and no net moment, and the values are for another.", "This is the lowest state found from 42 collinear starts. With the full k-points, and relaxed only where that promised a gain, the best other state, in which the share of pairs that are opposed is none of Cl12–Cl2 at 3.97 Å, none of Cl11–Cl2 at 4.00 Å and all of Cl11–Cl12 at 6.30 Å, lies within 0.1 meV per magnetic atom of it. The atoms that count as magnetic here are 2/7 of the Cl.", "Where a spin is spread over several atoms, as here, the gap in r²SCAN+rVV10 was typically about half of HSE06's in our tests."]}}